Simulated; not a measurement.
{"formula": "Ba7Nb4MoO20", "space_group": "P3m1", "property": "refractive index and optical absorption", "method": {"name": "r²SCAN by independent particles, moved to HSE06's gap, without excitons, local fields, phonons or spin–orbit coupling", "program": "dft", "known_error": "In our tests on 54 crystals with direct gaps over 1.2 eV, it missed the refractive index measured below the gap by 3% on average, while Abbe numbers were about a quarter too high, and absorption near the edge was often only half the measured."}, "notes": ["The onsets share the error of HSE06's gap. In our tests on 35 oxides of early transition metals to which it gave over 4 eV, HSE06's gap was always wider than the measured one, mostly an edge of absorption, by 1.0 eV on average.", "The remaining notes are on the crystal's structure and ground state.", "The gap in r²SCAN is typically 20 to 30% too narrow, by our tests."], "values": {"refractive_index_at_long_wavelengths": 2.03, "electronic_permittivity": 4.14, "refractive_index_at_589_nm": 2.08, "refractive_index_at_589_nm_by_polarisation": {"across c": 2.1, "along c": 2.05}, "birefringence_at_long_wavelengths": 0.046, "birefringence_at_589_nm": 0.05, "abbe_number": 32, "onset_of_direct_absorption_at_1_per_μm_eV": 4.71, "onset_above_band_gap_eV": 0.67, "onset_of_direct_absorption_at_10_per_μm_eV": 5.2, "direct_absorption_at_589_nm_per_μm": 0, "efficiency_of_an_ideal_solar_cell_0.5_μm_thick_by_direct_absorption_percent": 0.0}, "structure": {"cell": {"a": 5.88, "c": 16.598}, "sites": [["Ba", "1a", 0, 0, 0], ["Ba", "1a", 0, 0, 0.2677], ["Ba", "1a", 0, 0, 0.5632], ["Ba", "1b", "1/3", "2/3", 0.4521], ["Ba", "1b", "1/3", "2/3", 0.7016], ["Ba", "1c", "2/3", "1/3", 0.0977], ["Ba", "1c", "2/3", "1/3", 0.8483], ["Nb", "1a", 0, 0, 0.7767], ["Nb", "1b", "1/3", "2/3", 0.179], ["Nb", "1b", "1/3", "2/3", 0.9257], ["Nb", "1c", "2/3", "1/3", 0.6245], ["Mo", "1c", "2/3", "1/3", 0.3702], ["O", "1b", "1/3", "2/3", 0.2907], ["O", "1c", "2/3", "1/3", 0.2636], ["O", "3d", 0.1625, 0.8375, 0.1428], ["O", "3d", 0.1632, 0.8368, 0.8422], ["O", "3d", 0.4946, 0.5054, 0.9784], ["O", "3d", 0.5061, 0.4939, 0.5695], ["O", "3d", 0.831, 0.169, 0.4046], ["O", "3d", 0.8375, 0.1625, 0.7053]], "relaxed_in": "r²SCAN", "starting_structure": "a calculated one from the Materials Project"}, "ground_state": {"method": "r²SCAN", "program": "dft", "energy_above_hull_meV_per_atom": 7, "magnetic_order": "none"}, "notes_on_the_results": {"notes": ["Every transition is moved up by 1.09 eV, which makes the least direct gap 4.09 eV, as in HSE06. The band gap in HSE06 is 4.04 eV, and without phonons nothing is absorbed between the two.", "The transition across r²SCAN's least direct gap, at A, is forbidden or nearly so: its Kane energy 2|p|²/m is under 0.01 eV. The first transition at that point whose mean Kane energy is 1 eV or more lies 0.82 eV higher.", "Direct absorption that is under 1 per μm, but can still matter in a thick piece, begins at the least direct gap of 4.09 eV.", "Some polarisation reaches 1 per μm at 4.68 eV, and at 4.76 eV all of them do, a spread of 0.08 eV. By axis, it is first reached at 4.76 eV across c and 4.68 eV along c.", "Up to 11 eV, the mean ε₂, smoothed, has peaks of 6.0 at 6.6 eV and 6.4 at 9.2 eV."]}, "run_times": {"this_property": ["HSE06 single point with band energies (32 atoms, 36 k-points, bands at 2 k-points): 4.7 min on 16 vCPUs (AMD EPYC).", "r²SCAN single point with independent-particle optics, 2 runs (32 atoms, 50 k-points): 94 s (1 k-point for the optics, 112 empty bands) and 63 min (163 empty bands) on 4 vCPUs (Intel Xeon).", "Together these used 5.5 vCPU-hours."]}}